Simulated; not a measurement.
{"formula": "LiZnN", "space_group": "F-43m", "property": "relaxed structure and ground state", "method": {"name": "r²SCAN", "program": "ABINIT 10.8.3", "in_general": "The crystal is relaxed with density functional theory in ABINIT, a plane-wave PAW code, using r²SCAN, a meta-GGA functional, with spin. DFT starts from a learned potential's guess (PET-MAD or PET-OMat) where that lies near the starting structure, and from the starting structure too where the guess goes far. A few collinear magnetic orders are tried wherever a moment survives, and the relaxation keeps the starting symmetry unless such an order lowers it. All this is at 0 K, for perfectly ordered crystals, without zero-point energy, spin–orbit coupling, a Hubbard U or long-range dispersion forces. ABINIT's PAW files are the JTH set, which was made with PBE.", "caveats": ["With this program's PAW files, the formation energies of some oxides, nitrides and fluorides lay 0.04 to 0.07 eV per atom from another program's in tests."]}, "values": {"volume_Å3_per_atom": 9.63, "density_g_per_cm3": 4.96, "formation_energy_eV_per_atom": -0.377, "band_gap_eV": 1.02, "least_direct_gap_eV": 1.02, "magnetic_order": "none"}, "structure": {"cell": {"a": 4.87}, "sites": [["Li", "4a", 0, 0, 0], ["Zn", "4b", 0.5, 0.5, 0.5], ["N", "4c", 0.25, 0.25, 0.25]], "relaxed_in": "r²SCAN", "starting_structure": "a measured one from the Crystallography Open Database", "before_relaxation": {"space_group": "F-43m", "cell": {"a": 4.877}, "sites": [["Li", "4a", 0, 0, 0], ["Zn", "4b", 0.5, 0.5, 0.5], ["N", "4c", 0.25, 0.25, 0.25]]}}, "measured": ["Measured at an unlisted temperature: a = 4.877 Å (Juza and Hund, Naturwissenschaften 33, 121, 1946; COD 1528616). Cells that old were often given in kX units, and so may be 0.2% too short. The relaxed volume is 0.4% smaller."], "notes_on_the_results": {"notes": ["Relaxed LiZnN: space group F-43m, 3 atoms in the primitive cell, 9.63 Å³ per atom, 4.96 g/cm³", "Neighbours: Li has 4 N at 2.11 Å and 6 Zn at 2.44 Å [LiN₄ tetrahedron]. Zn has 4 N at 2.11 Å and 6 Li at 2.44 Å [ZnN₄ tetrahedron]. N has 4 Li at 2.11 Å and 4 Zn at 2.11 Å [NLi₄Zn₄ cube]. The shortest Li–Li distance is 3.44 Å and Zn–Zn 3.44 Å.", "Formation energy: −0.377 eV per atom, from bcc Li (space group Im-3m), hcp Zn (space group P6_3/mmc) and N₂ molecules.", "Magnetism: no moments survive from a start with parallel spins.", "Band gap (r²SCAN): 1.02 eV, direct, at Γ."]}, "run_times": {"this_calculation": ["ABINIT, r²SCAN single point, 2 runs (3 atoms): 27 s (9×9×9 k-mesh) and 43 s (6×6×6 k-mesh, spin-polarised, light settings) on 16 vCPUs (AMD EPYC).", "The learned potential PET-OMat, finite-difference Hessian to precondition DFT's relaxation (3 atoms): 9 s on 4 vCPUs (Intel Xeon).", "ABINIT, r²SCAN relaxation (3 atoms, 7×7×7 k-mesh, 2 steps): 35 s on 16 vCPUs (AMD EPYC).", "ABINIT, r²SCAN single point with band energies (3 atoms, 7×7×7 k-mesh, bands at 74 k-points): 38 s on 16 vCPUs (AMD EPYC).", "Together these used 39 vCPU-minutes."]}}